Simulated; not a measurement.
{"formula": "AlN", "space_group": "P6_3mc", "property": "spin–orbit splittings at the band edges", "method": {"name": "r²SCAN with spin–orbit coupling", "program": "dft", "known_error": "In our tests on 11 semiconductors with no atom heavier than tellurium, r²SCAN's split-off energies were typically 5% under the measured ones (in Carrier and Wei, arXiv:cond-mat/0403409), while its gaps are usually too narrow, and its spin splittings have had only one test against measurement (Sakano et al., arXiv:1205.3005)."}, "notes": ["The bands, and so the gap, were made self-consistent with spin–orbit coupling, with no atom moved.", "The remaining notes are on the crystal's structure and ground state.", "The gap in r²SCAN is typically 20 to 30% too narrow, by our tests."], "caution": "The crystal's structure or ground state is in some doubt; see the notes after the results.", "values": {"r²SCAN_gap_without_the_coupling_eV": 4.88, "r²SCAN_gap_with_the_coupling_eV": 4.88, "valence_top_at": "Γ", "conduction_bottom_at": "Γ", "valence_spin_splitting_meV": 0, "valence_spin_splitting_coefficient_α_eV_Å": "under 0.05", "conduction_spin_splitting_meV": 0, "conduction_spin_splitting_coefficient_α_eV_Å": "under 0.05"}, "measured": ["The measured band gap is 6.09 eV, at 10 K, by cathodoluminescence, on a homoepitaxial film, taken here to be of the form with space group P6_3mc (van Deurzen et al., arXiv:2305.10542, 2023).", "A measured gap includes the effects of vibrations and of spin–orbit coupling, which usually narrow it, and an optical one is lower again by the exciton's binding. Where the gap is indirect, a value that isn't said to be direct or indirect may be the lowest direct gap.", "Measured: band gap 6.2 eV (wurtzite, 298 K).", "Measured: band gap 6.2 eV (adamantine, 300 K).", "Measured: band gap 6.2 eV (2H, direct)."], "structure": {"cell": {"a": 3.107, "c": 4.978}, "sites": [["Al", "2b", "1/3", "2/3", 0], ["N", "2b", "1/3", "2/3", 0.3816]], "relaxed_in": "r²SCAN", "starting_structure": "a measured one from the Crystallography Open Database"}, "ground_state": {"method": "r²SCAN", "program": "dft", "energy_above_hull_meV_per_atom": 0, "magnetic_order": "none"}, "notes_on_the_results": {"notes": ["Without the coupling, the valence edge at Γ has three levels within 223 meV. With it, the second pair of levels there lies 217 meV lower than the first, and the third 230 meV lower. The closest fit to one threefold level has a split-off energy of 19 meV. That doesn't count as a value, since unrelated levels can fit so small an energy by chance.", "Without the coupling, the conduction edge isn't a threefold level that lies clear of the other bands, so it gets no split-off energy.", "Spins at the valence edge: the band's two branches lie within 1 meV of each other. Near Γ they have no splitting that is linear in k, or one with a coefficient under 0.05 eV Å.", "Spins at the conduction edge: the band's two branches lie within 1 meV of each other. Near Γ they have no splitting that is linear in k, or one with a coefficient under 0.05 eV Å.", "The remaining notes are on the crystal's structure and ground state.", "Only estimates put some other structures of this formula higher, so one may still be lower. They rest partly on a stored DFT result in the DFT code's r²SCAN, and partly on structures that a learned potential relaxed, and DFT didn't."]}, "run_times": {"this_property": ["r²SCAN+SOC single point with band energies (4 atoms, 320 k-points, with a search for the band edges): 10 s on 4 vCPUs (Intel Xeon)."]}}